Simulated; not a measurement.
{"formula": "NaLa(SO4)2", "space_group": "P-1", "property": "electric field gradients and quadrupole couplings", "method": {"name": "r²SCAN", "program": "dft", "known_error": "In our tests on 74 crystals, 83 quadrupole couplings of various elements lay typically 10% from the measured ones, and within 25% four times in five, though small ones can be far off."}, "notes": ["The gradients are for atoms at rest. Vzz is the tensor's principal value of largest size. A coupling is the size of eQVzz/h, for the isotope's tabulated quadrupole moment Q (Stone, IAEA, INDC(NDS)-0833, 2021). A site's number counts its element's sites in the structure's order.", "The remaining notes are on the crystal's structure and ground state.", "The gap in r²SCAN is typically 20 to 30% too narrow, by our tests."], "caution": "Some of these results are doubtful; see the notes after them.", "structure": {"cell": {"a": 6.449, "b": 6.757, "c": 7.083, "alpha": 87.47, "beta": 88.37, "gamma": 77.68}, "sites": [["Na", "2i", 0.0812, 0.211, 0.1514], ["La", "2i", 0.3787, 0.2719, 0.6769], ["S", "2i", 0.1219, 0.7018, 0.3382], ["S", "2i", 0.3953, 0.8003, 0.8241], ["O", "2i", 0.013, 0.6224, 0.186], ["O", "2i", 0.0389, 0.2374, 0.5106], ["O", "2i", 0.2208, 0.8699, 0.2703], ["O", "2i", 0.2291, 0.9786, 0.8718], ["O", "2i", 0.3037, 0.542, 0.4087], ["O", "2i", 0.2965, 0.6273, 0.7967], ["O", "2i", 0.4398, 0.2515, 0.0313], ["O", "2i", 0.5019, 0.1365, 0.3548]], "relaxed_in": "r²SCAN", "starting_structure": "a calculated one from the Materials Project"}, "values": {"sites": {"Na": {"Vzz_1e21_V_per_m2": 0.58, "asymmetry": 0.55, "Vzz_axis": "at 89° to its shortest bond (to O)", "isotope": "23Na", "quadrupole_coupling_size_MHz": 1.46, "highest_NQR_line_MHz": 0.764}, "La": {"Vzz_1e21_V_per_m2": -3.19, "asymmetry": 0.91, "isotope": "139La", "quadrupole_coupling_size_MHz": 15.9, "highest_NQR_line_MHz": 3.1}, "S1": {"Vzz_1e21_V_per_m2": 1.39, "asymmetry": 0.49, "isotope": "33S", "quadrupole_coupling_size_MHz": 2.34, "highest_NQR_line_MHz": 1.22}, "S2": {"Vzz_1e21_V_per_m2": 1.5, "asymmetry": 0.48, "isotope": "33S", "quadrupole_coupling_size_MHz": 2.51, "highest_NQR_line_MHz": 1.3}, "O1": {"Vzz_1e21_V_per_m2": 13.0, "asymmetry": 0.06, "isotope": "17O", "quadrupole_coupling_size_MHz": 8.02, "highest_NQR_line_MHz": 2.4}, "O2": {"Vzz_1e21_V_per_m2": 12.9, "asymmetry": 0.12, "isotope": "17O", "quadrupole_coupling_size_MHz": 7.96, "highest_NQR_line_MHz": 2.38}, "O3": {"Vzz_1e21_V_per_m2": 13.0, "asymmetry": 0.1, "isotope": "17O", "quadrupole_coupling_size_MHz": 8.03, "highest_NQR_line_MHz": 2.4}, "O4": {"Vzz_1e21_V_per_m2": 13.0, "asymmetry": 0.19, "isotope": "17O", "quadrupole_coupling_size_MHz": 8.07, "highest_NQR_line_MHz": 2.4}, "O5": {"Vzz_1e21_V_per_m2": 13.2, "asymmetry": 0.17, "isotope": "17O", "quadrupole_coupling_size_MHz": 8.17, "highest_NQR_line_MHz": 2.44}, "O6": {"Vzz_1e21_V_per_m2": 13.4, "asymmetry": 0.17, "isotope": "17O", "quadrupole_coupling_size_MHz": 8.32, "highest_NQR_line_MHz": 2.48}, "O7": {"Vzz_1e21_V_per_m2": 13.7, "asymmetry": 0.15, "isotope": "17O", "quadrupole_coupling_size_MHz": 8.45, "highest_NQR_line_MHz": 2.52}, "O8": {"Vzz_1e21_V_per_m2": 13.4, "asymmetry": 0.22, "isotope": "17O", "quadrupole_coupling_size_MHz": 8.28, "highest_NQR_line_MHz": 2.46}}}, "ground_state": {"method": "r²SCAN", "program": "dft", "energy_above_hull_meV_per_atom": 0, "magnetic_order": "none"}, "notes_on_the_results": {"notes": ["Where the asymmetry is near 1, Vzz's sign and axis say little.", "The remaining notes are on the crystal's structure and ground state.", "Learned potentials relaxed some other structures of this formula and put them higher, and DFT didn't calculate them, so one may still be lower."]}, "run_times": {"this_property": ["r²SCAN single point with electric field gradients (24 atoms, 144 k-points): 14 s on 16 vCPUs (AMD EPYC)."]}}